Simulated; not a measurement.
{"formula": "SrAg2Sn2", "space_group": "I4/mmm", "property": "electron–phonon coupling and superconductivity", "method": {"name": "An attempt at harmonic phonons and their coupling to the electrons by linear response in r²SCAN, without spin–orbit coupling", "program": "dft", "known_error": "In our tests, several metals that have been made had an imaginary phonon in PBEsol, and of the 48 that didn't, three had one in r²SCAN."}, "structure": {"cell": {"a": 4.697, "c": 11.631}, "sites": [["Sr", "2a", 0, 0, 0], ["Ag", "4d", 0, 0.5, 0.25], ["Sn", "4e", 0, 0, 0.3787]], "relaxed_in": "r²SCAN", "starting_structure": "a measured one from the Crystallography Open Database"}, "values": {"electron_phonon_coupling_lambda": null, "superconducting_temperature_K": null}, "ground_state": {"method": "r²SCAN", "program": "dft", "energy_above_hull_meV_per_atom": 0, "magnetic_order": "none"}, "notes_on_the_results": {"notes": ["No value is given. Its phonons are real at the calculated wavevectors but come out imaginary between them, as they do in a crystal that is nearly unstable, or on a mesh that is too coarse. One such is 1.3i meV, which may be a real instability or the interpolation's fault. There were 3 runs, in which the phonons' mesh, the k-points and the Fermi surface's mesh stood for supercells of the following widths. At 12, 35 and 115 Å, some phonons came out imaginary between the calculated wavevectors. At 13, 40 and 133 Å, the same happened. At 18, 35 and 141 Å, the same happened. No larger mesh was tried, by our limits on a calculation's memory and time."]}, "run_times": {"this_property": ["r²SCAN single point, 2 runs (5 atoms): 5 s (75 k-points) and 13 s (864 k-points) on 4 vCPUs (AMD EPYC).", "r²SCAN relaxation (5 atoms, 288 k-points, 2 steps): 8 s on 4 vCPUs (AMD EPYC).", "r²SCAN DFPT electron–phonon coupling with its ground state, Boltzmann resistivity and Eliashberg equations, completed despite an imaginary phonon (5 atoms, 243 k-points, 9-point q-mesh, 9,000-point fine k- and q-mesh): 41 min on 16 vCPUs (AMD EPYC).", "r²SCAN DFPT electron–phonon coupling with its ground state, Boltzmann resistivity and Eliashberg equations, completed despite an imaginary phonon, 2 runs (5 atoms): 15 min (256 k-points, 32-point q-mesh, 16,384-point fine k- and q-mesh) and 31 min (432 k-points, 16-point q-mesh, 16,000-point fine k- and q-mesh) on 60 vCPUs (Intel Xeon).", "Together these used 57 vCPU-hours."]}}